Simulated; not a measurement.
{"formula": "LaNiIn", "space_group": "P-62m", "property": "relaxed structure and formation energy", "method": {"name": "r²SCAN", "program": "dft", "known_error": "On alloys and other crystals with few anions or none in our tests, it missed measured formation enthalpies by 0.05 eV per atom and volumes by 1.5% on average."}, "notes": ["A learned potential took the relaxation's first steps, and DFT finished it. No distortion of lower symmetry was looked for, except any that an order of spins or orbitals brings, so the crystal may be unstable against one.", "The hull is built from a list of measured and predicted phases of these elements, in the same method. Most of those were relaxed by a learned potential and then loosely by DFT, which in a few left the potential's cell as it was.", "In our tests the cohesive energies of 22 transition metals missed by 0.4 eV per atom on average, and a compound carries its elements' errors in proportion.", "The states at the Fermi level are averaged over about 0.1 eV.", "A label such as Ni1 counts that element's sites, in the structure's order.", "The formation energy is relative to double hcp La, ferromagnetic fcc Ni and tetragonal In.", "A real form can lie above another if it is made at high pressure or temperature. DFT can also misrank two forms, as r²SCAN puts rutile above anatase, and hcp Co above bcc."], "structure": {"cell": {"a": 7.587, "c": 4.035}, "sites": [["La", "3f", 0.4177, 0, 0], ["Ni", "1a", 0, 0, 0], ["Ni", "2d", "1/3", "2/3", 0.5], ["In", "3g", 0.7595, 0, 0.5]], "relaxed_in": "r²SCAN", "before_relaxation": {"source": "a calculated one from the Materials Project", "space_group": "P-62m", "cell": {"a": 7.528, "c": 4.098}, "sites": [["La", "3f", 0.4172, 0, 0], ["Ni", "1a", 0, 0, 0], ["Ni", "2d", "1/3", "2/3", 0.5], ["In", "3g", 0.7597, 0, 0.5]]}}, "values": {"formation_energy_eV_per_atom": -0.502, "energy_above_hull_meV_per_atom": 41, "cohesive_energy_eV_per_atom": 4.16, "band_gap_eV": 0.0, "states_at_fermi_level_per_eV_per_atom": 0.94, "unenhanced_sommerfeld_coefficient_mJ_per_K2_per_mol_of_atoms": 2.2, "density_g_per_cm3": 7.74, "volume_Å3_per_atom": 22.35, "magnetic_order": "none", "dimensions_of_bonding": 3, "is_polar": false, "nearest_neighbours_Å": {"Ni–In": 2.72, "La–Ni": 3.04}, "neighbours": {"La": "5 Ni (4 at 3.04 and 1 at 3.17 Å), 6 In (2 at 3.29 and 4 at 3.41 Å) and 6 La (4 at 3.94 and 2 at 4.03 Å)", "Ni1": "6 In at 2.72 Å and 3 La at 3.17 Å", "Ni2": "3 In at 2.95 Å and 6 La at 3.04 Å", "In": "4 Ni (2 at 2.72 and 2 at 2.95 Å), 2 In at 3.16 Å and 6 La (2 at 3.29 and 4 at 3.41 Å)"}, "lowest_mixture_of_other_formulas": [{"formula": "La3Ni2In3", "space_group": "C2/m", "share_of_atoms": 0.667, "formation_energy_eV_per_atom": -0.55, "structure_is_from": "OQMD"}, {"formula": "LaNi2In", "space_group": "Pmma", "share_of_atoms": 0.333, "formation_energy_eV_per_atom": -0.423, "structure_is_from": "the Materials Project"}], "energy_above_that_mixture_meV_per_atom": 5}, "notes_on_the_results": {"notes": ["The crystal lies 41 meV per atom above another structure of this formula, one from OQMD in space group C2/m. That structure has a formation energy of −0.543 eV per atom and 22.8 Å³ per atom, and is listed with 6 atoms in its primitive cell. On its own mesh of k-points, that structure's gap is zero in r²SCAN.", "The relaxed crystal is itself among the listed phases, one from the Materials Project, and the Materials Project or the COD lists a sample in its space group.", "No lower state came from starting with parallel or opposed spins."]}, "run_times": {"relaxation_and_ground_state": ["r²SCAN single point, 12 runs (9 atoms): from 12 s (324 k-points, light settings) to 1.7 min (225 k-points, spin-polarised, light settings) on 4 vCPUs (AMD EPYC), summing to 9.6 min.", "r²SCAN single point, 5 runs (18 atoms, spin-polarised, light settings): from 23 s (5×5×5 k-mesh) to 96 s (162 k-points) on 16 vCPUs (AMD EPYC), summing to 4.8 min.", "r²SCAN relaxation (9 atoms, 225 k-points, 6 steps): 1.8 min on 4 vCPUs (AMD EPYC).", "r²SCAN relaxation (9 atoms, 637 k-points, 6 steps): 45 s on 16 vCPUs (AMD EPYC).", "r²SCAN single point with band energies (9 atoms, 270 k-points, bands at 120 k-points): 16 s on 16 vCPUs (AMD EPYC).", "Together these used 2.3 vCPU-hours."]}}